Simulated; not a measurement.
{"formula": "Ni6RhZn", "space_group": "Fmmm", "property": "orbital make-up of the electronic states", "method": {"name": "r²SCAN, with Löwdin's projections of the states", "program": "our DFT code", "known_error": "In our tests on 61 crystals, our DFT code and VASP agreed within 0.05 eV on a centre and 1 point on a share nine times in ten, but another choice of orbitals often changes a share by 10 to 60% of itself, and typically moves a centre by 0.1 eV, or by 0.3 for an early metal's d and 0.7 for a metal's p."}, "notes": ["Our DFT code projects the states on free atoms' orbitals, made orthogonal by Löwdin's method, and our own script averages over energy, so counts and shares are approximate.", "A shell's centre is the mean energy of the middle 80% of its filled states, over all its element's atoms, and its marks are the means around their 10% and 90% points. Its count includes its share of the bonds, so a formally empty shell has one too.", "In our tests against measurement (in arXiv:1505.05245 and arXiv:2007.11150), r²SCAN put the d states of Zn and Cd 1.6 to 3.2 eV too high.", "Energies are from the Fermi level, and states are counted down to −12 eV, or −17 for Zn 3d. A shell may have gaps between its marks, so its centre is a mean and needn't be a level. Weight in a distant band can pull a mark far out, and the centre too.", "Densities of states are of both spins, and are converged to about 5%, except beside narrow peaks and in dips. Those at the Fermi level are averaged over about 0.1 eV, so beside a steep edge they take in its tail.", "The rest of the states lies in shells that aren't named, such as most elements' outer s, or in no orbital, as between the atoms. Most metals' empty p shells aren't projected on, so their neighbours' counts and shares take in part of that weight.", "The remaining notes are on the crystal's structure and ground state.", "r²SCAN can give a metal moments that are too large, or that the real one lacks, and can choose the wrong order."], "structure": {"cell": {"a": 5.034, "b": 7.088, "c": 10.124}, "sites": [["Ni", "8i", 0, 0, 0.2491], ["Ni", "16j", 0.25, 0.25, 0.1313], ["Rh", "4a", 0, 0, 0], ["Zn", "4b", 0, 0, 0.5]], "relaxed_in": "r²SCAN", "starting_structure": "a calculated one from the Alexandria database"}, "values": {"filled_shells": {"Ni 3d": {"electrons_per_atom": 8.8, "centre_eV": -2.17, "lower_mark_eV": -4.1, "upper_mark_eV": -0.7}, "Rh 4d": {"electrons_per_atom": 8.5, "centre_eV": -3.03, "lower_mark_eV": -5.2, "upper_mark_eV": -0.7}, "Zn 3d": {"electrons_per_atom": 10.0, "centre_eV": -7.37, "lower_mark_eV": -7.5, "upper_mark_eV": -6.5}}, "states_at_the_fermi_level_per_eV_per_atom": 0.83, "mean_states_per_eV_per_atom_in_ranges_from_the_fermi_level": {"−1.5 to 0 eV": 1.74, "−0.3 to 0 eV": 0.94, "0 to 0.3 eV": 0.91, "0 to 1.5 eV": 0.61}, "shares_at_the_fermi_level_percent": {"Ni 3d": 79, "Rh 4d": 11, "the rest": 10}, "states_at_the_fermi_level_per_eV_per_atom_of_its_element": {"Ni 3d": 0.87, "Rh 4d": 0.7, "Zn 3d": 0.017}}, "ground_state": {"method": "r²SCAN", "program": "our DFT code", "energy_above_hull_meV_per_atom": 56, "magnetic_order": "ferromagnetic"}, "notes_on_the_results": {"notes": ["Within 1.5 eV of the Fermi level the density of states, per eV and atom and averaged over about 0.1 eV, is highest (2.45) at −1.10 eV. Within 1.5 eV of the Fermi level it is lowest (0.31) at the upper end of that range."]}, "run_times": {"this_property": ["Our DFT code, r²SCAN single point with density of states (8 atoms, 9×9×9 k-mesh, 17×17×17 k-mesh for the density of states, spin-polarised): 89 s on 16 vCPUs (Intel Xeon)."]}}